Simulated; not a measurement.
{"formula": "Ca3Mn2O7", "space_group": "Cmc2_1", "property": "lattice thermal conductivity", "of": {"temperature_K": 600}, "method": {"name": "the phonons' Boltzmann equation with three-phonon, four-phonon and isotope scattering but none by spins, and wave-like tunnelling between branches, on forces from r²SCAN+U", "program": "The DFT code, phono3py 4.13 and FourPhonon 1.3, with our own scripts for the force constants", "known_error": "In our test of r²SCAN near 300 K on 7 crystals with such strongly damped phonons, it was typically a factor of 1.4 from the measured value, and mostly too low. None of those was a metal or a magnet, or held hydrogen."}, "notes": ["The conductivity is a mean over directions, for the perfect lattice as it is at 0 K, whether or not that survives to this temperature.", "The force constants were fitted to the forces in 70 randomly displaced supercells, with Born charges found by perturbation theory with PBEsol+U, on the crystal as relaxed in that, with a U of 3.9 eV on Mn.", "The forces are those of the antiferromagnetic state that was calculated, at 0 K. Heat that the spins carry is left out, and so is their scattering of phonons. That scattering would lower the lattice's part, above all where the spins are disordered. In our test at 300 K, MnF₂, MnO and MnTe, and NiO and Fe₂O₃ with a U, came out at 0.7 to 1.4 times their measured conductivities, but Cr₂O₃ at 3.4 times.", "The strongest bonds set the cubic forces' share, which says little of a loosely held atom.", "The carriers' medians are weighted by the heat that each mode carries, and that of the free path needn't be the product of the other two. These medians follow whichever modes still carry the heat, so more scattering can raise them.", "Branches are counted from the lowest at each wavevector.", "The phonons' mesh has 294 wavevectors, and a listed mode's share of the heat is that of all its equivalent wavevectors together. The modes nearest Γ also stand for the longer waves that the mesh misses, so their shares, and those of the lowest frequencies, depend on the mesh.", "Tunnelling between branches is in the conductivity, and is left out of the shares of the heat and of the medians.", "An element's sites are numbered in the order in which the structure lists them.", "The heat capacity and the diffusivity too are the vibrations' alone.", "Wavevectors q are in the reciprocal axes of the conventional cell.", "The remaining notes are on the crystal's structure and ground state.", "In our tests on oxides, the gap in r²SCAN with a U missed measured ones by 0.5 eV on average, and was about as often too wide as too narrow.", "r²SCAN+U can choose the wrong magnetic order, or give one to a crystal that really has none."], "caution": "Some of these results are doubtful; see the notes after them.", "values": {"conductivity_W_per_m_K": 2.8, "conductivity_by_axis_W_per_m_K": {"a": 2.6, "b": 2.8, "c": 3.0}, "isotopically_pure_conductivity_W_per_m_K": 2.8, "conductivity_in_100_nm_grains_W_per_m_K": 2.4, "conductivity_by_axis_within_one_100_nm_grain_W_per_m_K": {"a": 2.2, "b": 2.5, "c": 2.6}, "frequency_below_which_heat_is_carried_in_100_nm_grains_cm-1": {"50%": 85, "90%": 413}, "percent_of_heat_by_the_lowest_three_branches_in_100_nm_grains": 66, "lattice_thermal_diffusivity_mm2_per_s": 0.8, "isochoric_heat_capacity_MJ_per_m3_K": 3.48, "heat_carriers": {"median_free_path_nm": 16, "median_speed_km_per_s": 4.3, "median_lifetime_ps": 3.6, "percent_of_heat_capacity_that_carries_half_the_heat": 0.29}, "frequency_below_which_heat_is_carried_cm-1": {"50%": 77, "90%": 365}, "percent_of_heat_by_frequency_cm-1": {"0 to 100": 69, "100 to 200": 13, "200 to 300": 5, "300 to 400": 4, "400 to 500": 3, "500 to 600": 3, "over 600": 2}, "percent_of_heat_by_branch": {"1": 24, "2": 28, "3": 20, "4": 2, "5": 2, "6": 1, "7 to 72": 22}, "modes_that_carry_the_most_heat": [{"branch": 2, "at": "q = (1/3, 0, 0)", "equivalent_wavevectors": 2, "frequency_cm-1": 28, "speed_km_per_s": 4.7, "lifetime_ps": 34, "percent_of_heat": 5.0}, {"branch": 3, "at": "q = (1/3, 1/7, 0)", "equivalent_wavevectors": 4, "frequency_cm-1": 85, "speed_km_per_s": 7.4, "lifetime_ps": 4.3, "percent_of_heat": 4.7}, {"branch": 3, "at": "q = (1/3, 0, 1/7)", "equivalent_wavevectors": 4, "frequency_cm-1": 84, "speed_km_per_s": 7.0, "lifetime_ps": 4.3, "percent_of_heat": 4.3}, {"branch": 1, "at": "q = (1/3, 0, 0)", "equivalent_wavevectors": 2, "frequency_cm-1": 27, "speed_km_per_s": 4.6, "lifetime_ps": 30, "percent_of_heat": 4.2}, {"branch": 1, "at": "q = (0, 0, 1/7)", "equivalent_wavevectors": 2, "frequency_cm-1": 43, "speed_km_per_s": 4.6, "lifetime_ps": 15, "percent_of_heat": 4.1}, {"branch": 1, "at": "q = (0, 1/7, 0)", "equivalent_wavevectors": 2, "frequency_cm-1": 42, "speed_km_per_s": 4.5, "lifetime_ps": 12, "percent_of_heat": 3.1}, {"branch": 2, "at": "q = (1/3, 0, 1/7)", "equivalent_wavevectors": 4, "frequency_cm-1": 53, "speed_km_per_s": 4.8, "lifetime_ps": 6.0, "percent_of_heat": 2.8}, {"branch": 2, "at": "q = (0, 1/7, 1/7)", "equivalent_wavevectors": 4, "frequency_cm-1": 61, "speed_km_per_s": 4.6, "lifetime_ps": 6.2, "percent_of_heat": 2.7}], "heat_capacity_weighted_anharmonic_linewidth_percent_of_frequency": 5.3, "cubic_forces_at_classical_thermal_displacements_percent_of_harmonic": 20, "four_phonon_percent_of_heat_carrying_phonons_scattering": 15, "tunnelling_percent_of_conductivity": 36}, "structure": {"cell": {"a": 19.328, "b": 5.244, "c": 5.243}, "sites": [["Ca", "4a", 0, 0.253, 0], ["Ca", "8b", 0.1866, 0.2562, 0.9436], ["Mn", "8b", 0.098, 0.2492, 0.4688], ["O", "4a", 0, 0.1929, 0.46], ["O", "8b", 0.0866, 0.4618, 0.7574], ["O", "8b", 0.108, 0.0373, 0.1822], ["O", "8b", 0.1955, 0.2913, 0.4743]], "relaxed_in": "r²SCAN+U (U = 1.7 eV on Mn)", "starting_structure": "a measured one from the Crystallography Open Database"}, "ground_state": {"method": "r²SCAN+U", "program": "dft", "energy_above_hull_meV_per_atom": 5, "magnetic_order": "antiferromagnetic"}, "notes_on_the_results": {"notes": ["The conductivity would be 12% higher without four-phonon scattering, and unchanged in the relaxation-time approximation.", "Our own correction for the longest sound waves, which phono3py's mesh samples poorly, gives 11% of the conductivity.", "The grains' walls are taken to scatter every phonon. The conductivity in grains includes 1.0 W/(m K) of tunnelling, which was calculated again with the walls' scattering added to the modes' widths. The values by axis within one grain include tunnelling.", "Tunnelling isn't calculated again for the mean values without four-phonon scattering and with one isotope of each element, but is held at 1.0 W/(m K).", "By the fitted force constants, the lowest optical mode at Γ is 126 cm⁻¹, with 67% of its kinetic energy on Ca (35% on Ca2 and 32% on Ca1) and 32% on O; and the lowest mode of the waves that double the cell, at the zone-boundary point q = (1, 0, 0), is 67 cm⁻¹, moving the atoms mostly along b, with 35% of its kinetic energy on Mn, 35% on O (11% on O3 and 11% on O2) and 30% on Ca (20% on Ca1 and 10% on Ca2). A mode can be low because its atoms are heavy, so these shares needn't show which atom is held most loosely.", "At 600 K its phonons are strongly damped. Heat then also shifts their frequencies, which is left out, and can change the value by a third or more.", "A separate calculation of its harmonic spectrum, by frozen waves, found no imaginary mode at its own wavevectors."]}, "run_times": {"this_property": ["Drawing of randomly displaced supercells: 3 s on 4 vCPUs (AMD EPYC).", "r²SCAN+U single point, 74 runs (spin-polarised): from 29 s (72 atoms, 8 k-points) to 2.3 min (120 atoms, 12 k-points) on 16 vCPUs (AMD EPYC), summing to 85 min.", "PBEsol+U single point (24 atoms, 36 k-points, spin-polarised): 20 s on 4 vCPUs (AMD EPYC).", "PBEsol+U single point (24 atoms, 189 k-points, spin-polarised): 38 s on 16 vCPUs (AMD EPYC).", "PBEsol+U relaxation (24 atoms, 36 k-points, spin-polarised, 5 steps): 19 s on 16 vCPUs (AMD EPYC).", "PBEsol+U single point with band energies, 3 runs (24 atoms, 189 k-points, spin-polarised): from 54 s (bands at 30 k-points) to 60 s (bands at 51 k-points) on 16 vCPUs (AMD EPYC), summing to 2.8 min.", "PBEsol+U DFPT permittivity and Born charges with their ground state (24 atoms, 120 k-points, 640-point k-mesh for the field's response in a reduced basis, spin-polarised): 13 min on 32 vCPUs (AMD EPYC).", "phono3py and FourPhonon, phonon Boltzmann transport with three-phonon scattering and randomly sampled four-phonon processes, after a fit of force constants to given forces (24 atoms, 294 three-phonon q-points): 7.8 min on 16 vCPUs (Intel Xeon).", "Together these used 33 vCPU-hours."]}}